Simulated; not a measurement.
{"title": "Diffusion of Pd through Nb₄N₃, by Nb vacancies", "series": ["Guests in Nb₄N₃, on the Nb site", "Pd in conducting nitrides, on a metal's site"], "method": "Plane-wave PAW DFT in our DFT code, in a neutral periodic cell of the ideal crystal, of fixed size, at 0 K, with no zero-point energy or spin–orbit coupling. The learned potential PET-OMat-S 1.0 proposed starting structures, and gives none of the values. r²SCAN relaxed them with quicker settings: a 2×2×2 k-mesh, a smearing of 0.2 eV, coarser grids, larger cores for a host's late metals, and plane waves that fade out around 390 eV. r²SCAN's energies are single points at those structures, on a 6×6×6 mesh (interpolated from a coarser one) with that cutoff at 510 eV and a search for lower electronic and magnetic states, and are extrapolated from a smearing of 0.1 eV to none. PBEsol, RPBE and optB86b-vdW gave single points on the coarse mesh, with spin only where r²SCAN has moments and with those structures stretched to each one's own lattice, and take r²SCAN's correction for the mesh.", "search": "The potential found 31 forms and tried 133 paths between them. r²SCAN then made 26 relaxations, screened the saddles that could matter by single points, and made 7 climbing-image elastic bands, from bent starts. No saddle's vibrations were calculated. The search allows one vacancy, within 5.5 Å of the guest, and at most one host atom on a wrong site, so it leaves out clusters of vacancies. This is diffusion through the perfect lattice, while in a real film grain boundaries are often much faster.", "definitions": "The migration barrier is the highest saddle of the lowest path found on which the guest can travel without end, over the defect's lowest form. The pair has to travel as a whole, so the vacancy must also get round the guest, or leave it and come back. A binding energy is positive where the two attract. The activation energies are the highest saddle over the lone guest on its site, with and without the cost of making the vacancy, and hold at low temperature while few guests are paired. But where a vacancy costs less than the binding energy, most guests on these sites are paired in equilibrium, so the one with equilibrium vacancies counts from the pair, and equals the migration barrier. Clusters aren't allowed for. A guest that prefers another sort of site has to pay that difference too. A removed host atom goes to a reservoir at either of two limits. Each is where the host meets that pure element (body-centred cubic Nb; N₂ gas) or, if that comes first, where the other element's vacancies cost nothing. Each method has its own limits, which are named as in r²SCAN. These are outer bounds, which ignore antisites, the host's other compounds and any that the guest would form. A relaxation volume is by how much the defect would swell the crystal at a fixed shape (which the bulk modulus also assumes), and directions are on the conventional cell's three axes.", "known_errors": "Against measurements, the main method's activation energies with equilibrium vacancies, taken at a pure element's chemical potential or midway between the two and not at these records' narrower limits, were 51% off on average (2.25 eV, and at worst 101% too high, for Mo in MoSi₂) for 10 cases in TiC, ZrC, NbC, NiAl, MoSi₂, TiSi₂, CoSi₂ and TiN, and 9 were too high. That misses our mark for the values. The other functionals erred alike. The cell's size and the search's limits explain a part. The rest, which wasn't tested, is probably that real samples are off stoichiometry, and diffuse by clusters of defects or along boundaries. So diffusion in a real film may be many decades faster. The barrier wasn't checked apart from the other terms. In tests, a final mesh 1.6 times as dense moved 9 barriers by 0.01 eV on average (0.4% of their size, and 0.03 eV at most), and 21 vacancies' formation energies by 0.03 eV on average (1.4% of their size, and 0.13 eV at most). Cells of twice the size moved 14 barriers by 0.09 eV on average (3.0% of their size, and 0.39 eV at most), and 12 vacancies' formation energies by 0.07 eV on average (2.3% of their size, and 0.29 eV at most). VASP in our DFT code's place moved 7 barriers by 0.01 eV on average (0.3% of their size, and 0.02 eV at most), and 4 vacancies' formation energies by 0.01 eV on average (0.3% of their size, and 0.02 eV at most). The search can miss a lower path or form. Of 53 routes that a test searched again, twice as hard and with other potentials, 4 ended with a saddle or a resting form over 0.1 eV lower, and 2 with one that much higher, by up to 23% of the barrier. Binding energies are less sure in proportion. The denser mesh moved 7 of them by 0.03 eV on average (9% of their size, and 0.06 eV at most), and the larger cells moved 10 by 0.04 eV (10%, and 0.14 eV at most).", "host": {"name": "Nb₄N₃", "structure": "Nb₄N₃ type, which is rock salt with ordered vacancies on a quarter of the nitrogen sites", "space_group": "I4/mmm (139)", "r²SCAN lattice constants, Å": [4.396, 4.396, 8.615], "r²SCAN bulk modulus, GPa": 299, "supercell": "112 sites, at least 12.31 Å from their images", "formation energy, eV per atom": {"r²SCAN": -1.13, "PBEsol": -1.17, "RPBE": -0.84, "optB86b-vdW": -1.16}, "r²SCAN mean Bader charges, e": {"Nb": 1.36, "N": -1.82}, "r²SCAN chemical potentials, in eV from the pure elements'": {"Nb-rich (where N vacancies cost nothing)": {"Nb": -0.1, "N": -2.51}, "N-rich (where Nb vacancies cost nothing)": {"Nb": -1.73, "N": -0.34}}}, "values": {"migration barrier, eV": {"r²SCAN": 3.75, "PBEsol": 3.42, "RPBE": 3.35, "optB86b-vdW": 3.43}, "vacancy's formation energy, eV": {"against pure Nb": {"r²SCAN": 1.73, "PBEsol": 2.21, "RPBE": 1.45, "optB86b-vdW": 2.07}, "Nb-rich (where N vacancies cost nothing)": {"r²SCAN": 1.63, "PBEsol": 2.2, "RPBE": 1.37, "optB86b-vdW": 2.05}, "N-rich (where Nb vacancies cost nothing)": {"r²SCAN": 0.0, "PBEsol": 0.16, "RPBE": 0.0, "optB86b-vdW": 0.04}}, "activation energy with equilibrium vacancies, eV": {"Nb-rich (where N vacancies cost nothing)": {"r²SCAN": 4.88, "PBEsol": 5.28, "RPBE": 4.33, "optB86b-vdW": 5.11}, "N-rich (where Nb vacancies cost nothing)": {"r²SCAN": 3.75, "PBEsol": 3.42, "RPBE": 3.35, "optB86b-vdW": 3.43}}, "binding energy of the lowest pair, eV": {"r²SCAN": 0.5, "PBEsol": 0.33, "RPBE": 0.4, "optB86b-vdW": 0.36}, "activation energy at a fixed concentration of vacancies, eV": {"r²SCAN": 3.25, "PBEsol": 3.09, "RPBE": 2.96, "optB86b-vdW": 3.07}, "the path's highest hop that moves the guest": {"in which": "the guest moves 3.4 Å", "its top over the lowest pair, eV": {"r²SCAN": 1.83, "PBEsol": 1.62, "RPBE": 1.63, "optB86b-vdW": 1.69}}, "directions": "That barrier is for travel within the (0 0 1) plane or any equivalent. A vacancy that goes further than 5.5 Å from the guest wasn't tried, and might open more directions at that barrier.", "migration barrier in all three dimensions (an upper bound), eV": {"r²SCAN": 4.23, "PBEsol": 3.9, "RPBE": 3.77, "optB86b-vdW": 3.95}, "agreement": "r²SCAN, PBEsol, RPBE and optB86b-vdW put the migration barrier from 3.35 to 3.75 eV, a spread of 11% of r²SCAN's value."}, "rates": {"about": "Each is log₁₀ of a rate in s⁻¹, as ν exp(−E/kT) with that functional's energy. ν is 4.1 THz, the frequency in a sine-shaped well of the limiting hop's r²SCAN height, length and mass. That leaves out the entropy and the number of equivalent hops, which can add two or more decades, and an error of 0.1 eV is 0.75 decades at 400 °C.", "one pair's passages over the highest saddle": {"100 °C": {"r²SCAN": -38.0, "PBEsol": -33.6, "RPBE": -32.7, "optB86b-vdW": -33.7}, "400 °C": {"r²SCAN": -15.5, "PBEsol": -13.0, "RPBE": -12.5, "optB86b-vdW": -13.0}, "800 °C": {"r²SCAN": -5.0, "PBEsol": -3.5, "RPBE": -3.1, "optB86b-vdW": -3.5}}}, "the lowest form, in r²SCAN": {"form": "The guest lies off the sites, 0.92 Å from the nearest. Empty sites: Nb (0.9 Å from the guest), Nb (3.2 Å from the guest).", "guest's nearest atoms' distances, Å": {"N": [2.48, 2.48, 2.48, 2.48, 3.22], "Nb": [2.63, 2.63, 2.63, 2.63]}, "guest's Bader charge, e": -0.48, "guest's Bader volume, Å³": 18.1, "guest's moment, μB": 0.0, "relaxation volume, Å³": -0.4, "atoms around the guest (x y z from it, Å)": "N -2.27 0.00 1.02; N 0.00 2.27 1.02; N 2.27 0.00 1.02; N 0.00 -2.27 1.02; Nb -2.35 0.00 -1.19; Nb 0.00 -2.35 -1.19; Nb 0.00 2.35 -1.19; Nb 2.35 0.00 -1.19; N 0.00 0.00 3.22; Nb -2.15 -2.15 1.08; Nb 2.15 -2.15 1.08; Nb 2.15 2.15 1.08; Nb -2.15 2.15 1.08; N -2.19 -2.19 -1.16; N -2.19 2.19 -1.16; N 2.19 -2.19 -1.16; N 2.19 2.19 -1.16"}, "the highest saddle, in r²SCAN": {"on a hop in which": "an atom of Nb moves 2.92 Å", "that atom's nearest atoms' distances, Å": {"N": [1.99, 2.08, 2.48], "Nb": [2.54]}, "guest's nearest atoms' distances, Å": {"N": [2.44, 2.44, 2.46, 2.51, 3.02], "Nb": [2.62, 2.65, 2.65, 2.67, 2.88]}, "guest's Bader charge, e": -0.39, "guest's Bader volume, Å³": 16.0, "guest's moment, μB": 0.0, "relaxation volume, Å³": 1.4, "atoms around the guest (x y z from it, Å)": "N 2.27 0.00 0.91; N -2.24 0.02 0.98; N 0.02 -2.30 0.89; N 0.22 2.35 0.86; Nb -2.28 0.04 -1.30; Nb 2.33 0.00 -1.26; Nb -0.01 2.29 -1.35; Nb 0.02 -2.33 -1.29; Nb -1.40 1.73 1.82; N -0.07 0.01 3.02; Nb -2.15 -2.19 0.93; Nb 2.18 -2.17 0.96; Nb 2.27 2.17 0.88; Nb 0.04 -0.02 -3.33; N -2.17 -2.20 -1.29; N -2.17 2.19 -1.34; N 2.22 -2.21 -1.28; N 2.23 2.19 -1.31"}, "path": {"about": "Energies here are r²SCAN's with the quicker settings, over form A, which is the lowest with the final ones. These hops can be repeated without end, and each round advances the guest by 2.2 Å along [0 1 0] on average.", "forms": {"A": {"energy, eV": 0.0, "form": "The guest lies off the sites, 0.92 Å from the nearest. Empty sites: Nb (0.9 Å from the guest), Nb (3.2 Å from the guest)."}, "B": {"energy, eV": 0.94, "form": "The guest lies off the sites, 0.76 Å from the nearest. Empty sites: Nb (0.8 Å from the guest), Nb (3.2 Å from the guest)."}, "C": {"energy, eV": 1.72, "form": "The guest lies off the sites, 0.77 Å from the nearest. Empty sites: Nb (0.8 Å from the guest), Nb (3.7 Å from the guest)."}}, "hops": [{"from": "B", "to": "C", "in which": "an atom of Nb moves 2.92 Å", "top, eV": 3.71}, {"from": "C", "to": "B", "in which": "an atom of Nb moves 2.92 Å", "top, eV": 3.71}, {"from": "B", "to": "B", "in which": "the guest moves 3.4 Å", "top, eV": 1.8}]}, "run_times": ["r²SCAN relaxation of the perfect supercell, in our DFT code (112 atoms): 61 s on 16 vCPUs (AMD EPYC).", "r²SCAN single points at the full cutoff, on the fine mesh with a search for lower electronic states, and on the coarse mesh, in our DFT code, 2 runs (111 to 112 atoms): 877 to 1,091 s each on 16 vCPUs (AMD EPYC).", "single points in PBEsol, RPBE, optB86b-vdW, in our DFT code, 2 runs (111 to 112 atoms): 123 to 143 s each on 8 vCPUs (AMD EPYC).", "relaxations of a reference crystal or molecule in each functional, in our DFT code, 8 runs (1 to 7 atoms): 7 to 106 s each on 8 vCPUs (AMD EPYC, Intel Xeon).", "a search for forms and paths with the learned potential PET-OMat-S 1.0, which only proposes structures (111 atoms): 1,152 s on 8 vCPUs (AMD EPYC).", "a stretch of the search for the lowest path, which is many r²SCAN relaxations and elastic bands, in our DFT code (111 atoms): 360 s on one H100.", "r²SCAN single points at the full cutoff, on the fine mesh with a search for lower electronic states, and on the coarse mesh, in our DFT code, 5 runs (111 to 112 atoms): 42 to 50 s each on one H100.", "single points in PBEsol, RPBE, optB86b-vdW, in our DFT code, 2 runs (111 to 112 atoms): 11 to 24 s each on one H100.", "a search for single sites' forms with the learned potential PET-OMat-S 1.0, which only proposes structures, 2 runs (111 to 112 atoms): 119 to 933 s each on 4 vCPUs (AMD EPYC).", "r²SCAN relaxations of one site, in our DFT code, 2 runs (111 to 112 atoms): 306 to 590 s each on 8 vCPUs (AMD EPYC, AMD EPYC 9755)."]}